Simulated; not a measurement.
{"guest": "B", "face": "Co(0001)", "about": "B in place of Co, from the face inwards. That bears on whether it gathers at the face of a growing film of Co, or is buried in it.", "method": "Plane-wave PAW DFT in VASP 6.6.1, with its usual datasets at 450 eV. rev-vdW-DF2 made the structures, from the proposals of the learned potential PET-MAD. RPBE, BEEF-vdW and r²SCAN+rVV10 are single points on those, with all lengths scaled to each one's own lattice. The face is an ideal one, in a small cell with no other defect, and energies are electronic unless they say otherwise. The slab is Co54, 10.0 Å thick with its lowest 18 atoms held, in a cell of 0.48 nm² by 23.5 Å. Its k-mesh is 3×3 for structures and 5×5 for energies, which are extrapolated from a Gaussian smearing of 0.2 eV, and have a dipole correction. The slab is a ferromagnet in every run, and rev-vdW-DF2's nonlocal term has its form for spin. Against rev-vdW-DF2's, lengths are +1.7% in RPBE, +1.2% in BEEF-vdW, -0.2% in r²SCAN+rVV10. The guest is counted from BH3 less 3/2 H2, in the gas, and the atom that it replaces from ferromagnetic solid Co.", "search": "One Co atom was replaced in each of 3 of its planes. At each site, PET-MAD relaxed 32 starts up to 1.5 Å off the site, and DFT the lowest one or two that stayed within 2.4 Å of it and left the other atoms on theirs. Any structure in which whole planes of the film had slid was set aside, even if lower, since these values are for the unfaulted film. The guest may be lower between the atoms, on top of the face, or where a neighbour has filled the site, none of which is sought here, and nor is any barrier.", "known_errors": ["Our check against measurements, mostly quoted ones, had only lone atoms in pure metals, with no halogen and only two on a lattice site. It added the interstitials' zero-point energies. For the deepest H's energy against the enthalpy of solution in the bulk, in 14 cases (H), rev-vdW-DF2 was off by a mean 0.11 eV (24% of their mean size), and by 21% in the changes between them, which met our mark. The first figure is 42% in RPBE, 52% in BEEF-vdW and 23% in r²SCAN+rVV10. For the face's state against the deepest, beside the enthalpy of segregation, in 15 cases (C, S, Si and H), rev-vdW-DF2 was off by a mean 0.29 eV (23% of their mean size), and by 56% in the changes between them, which missed our mark. The first figure is 25% in RPBE, 25% in BEEF-vdW and 30% in r²SCAN+rVV10. Those on a lattice site were off by 0.70 eV (50%) and 0.75 eV (79%), against measurements that we had marked beforehand as weak.", "In random samples, the differences between a case's states and tops moved by a mean 0.01 eV (1% of their mean size) and at most 0.10 eV, in 174 cases, with two more k-points each way in rev-vdW-DF2. Lone atoms' formation energies then moved by a mean 0.01 eV (1% of their mean size) and at most 0.14 eV, in 171 cases. The Bader charges' grid wasn't tested.", "Our DFT code, a second code with its own datasets, differed on the energies between states and tops by a mean 0.02 eV (1% of their mean size) and at most 0.14 eV, in 122 cases, and in r²SCAN+rVV10 by a mean 0.02 eV (1% of their mean size) and at most 0.15 eV, in 122 cases. It didn't repeat the formation energies.", "On lattice sites, a larger slab moved those differences in rev-vdW-DF2 by a mean 0.11 eV (13% of their mean size) and at most 0.53 eV, in 18 cases, and the formation energies by a mean 0.09 eV (5% of their mean size) and at most 0.59 eV, in 20 cases.", "Between the atoms, a larger slab moved those differences in rev-vdW-DF2 by a mean 0.08 eV (4% of their mean size) and at most 0.37 eV, in 9 cases, and the formation energies by a mean 0.05 eV (4% of their mean size) and at most 0.20 eV, in 9 cases.", "With three times the starts, on the same potential, 1 of 119 states and 1 of 15 tops were new or over 0.05 eV lower."], "sites": [{"site_under_the_outermost_atoms_Å": 0.0, "the_guest_lies": "in the site", "formation_energy_eV": {"rev-vdW-DF2": -0.71, "RPBE": -0.3, "BEEF-vdW": -0.36, "r²SCAN+rVV10": -0.57, "range": "0.41 eV, 85% of their mean size", "signs": "agree"}, "energy_over_that_at_4.0_Å_eV": {"rev-vdW-DF2": -0.56, "RPBE": -0.56, "BEEF-vdW": -0.56, "r²SCAN+rVV10": -0.53, "range": "0.03 eV, 5% of their mean size", "signs": "agree"}, "in_rev-vdW-DF2": {"move_off_the_site_Å": 0.36, "height_over_the_clean_face's_outermost_atoms_Å": -0.36, "nearest_neighbours_Å": {"Co": [2.13, 2.14, 2.14, 2.43, 2.43, 2.43, 2.45, 2.45, 2.46]}, "bader_charge_e": -0.35, "largest_move_of_a_film_atom_Å": 0.07, "change_of_the_cell's_moment_μB": -2.7, "it_and_its_neighbours_Å": "B 0.00 0.00 -0.36; Co -0.01 -1.41 -1.97; Co 1.22 0.72 -1.96; Co -1.23 0.72 -1.96; Co 1.20 -2.08 -0.02; Co 2.41 0.01 -0.02; Co -1.21 -2.08 -0.02; Co -2.42 0.01 -0.02; Co 1.20 2.11 -0.02; Co -1.22 2.11 -0.02"}}, {"site_under_the_outermost_atoms_Å": 1.9, "the_guest_lies": "in the site", "formation_energy_eV": {"rev-vdW-DF2": -0.09, "RPBE": 0.33, "BEEF-vdW": 0.28, "r²SCAN+rVV10": 0.09, "range": "0.42 eV, 213% of their mean size", "signs": "differ"}, "energy_over_that_at_4.0_Å_eV": {"rev-vdW-DF2": 0.06, "RPBE": 0.08, "BEEF-vdW": 0.07, "r²SCAN+rVV10": 0.13, "range": "0.07 eV, of values near zero", "signs": "agree"}, "in_rev-vdW-DF2": {"move_off_the_site_Å": 0.06, "height_over_the_clean_face's_outermost_atoms_Å": -2.01, "nearest_neighbours_Å": {"Co": [2.34, 2.34, 2.34, 2.37, 2.37, 2.38, 2.46, 2.46, 2.46, 2.46, 2.47, 2.47]}, "bader_charge_e": -0.31, "largest_move_of_a_film_atom_Å": 0.13, "change_of_the_cell's_moment_μB": -2.9, "it_and_its_neighbours_Å": "B 0.00 0.00 -2.01; Co -1.20 -0.69 -0.12; Co 1.20 -0.69 -0.12; Co 0.00 1.39 -0.12; Co 1.21 -0.69 -3.93; Co -1.21 -0.69 -3.93; Co 0.00 1.40 -3.93; Co 1.22 -2.13 -1.98; Co -1.22 -2.13 -1.98; Co 2.46 0.01 -1.98; Co -2.46 0.01 -1.98; Co 1.24 2.13 -1.98; Co -1.24 2.13 -1.98"}}, {"site_under_the_outermost_atoms_Å": 4.0, "the_guest_lies": "in the site", "formation_energy_eV": {"rev-vdW-DF2": -0.15, "RPBE": 0.25, "BEEF-vdW": 0.2, "r²SCAN+rVV10": -0.04, "range": "0.40 eV, 250% of their mean size", "signs": "differ"}, "in_rev-vdW-DF2": {"move_off_the_site_Å": 0.06, "height_over_the_clean_face's_outermost_atoms_Å": -4.03, "nearest_neighbours_Å": {"Co": [2.34, 2.35, 2.36, 2.43, 2.43, 2.44, 2.44, 2.44, 2.45, 2.46, 2.46, 2.47]}, "bader_charge_e": -0.34, "largest_move_of_a_film_atom_Å": 0.1, "change_of_the_cell's_moment_μB": -2.7, "it_and_its_neighbours_Å": "B 0.00 0.00 -4.03; Co -0.01 -1.38 -5.92; Co 1.20 0.71 -5.92; Co -1.22 0.71 -5.92; Co -0.01 -1.38 -2.03; Co 1.22 -2.10 -3.99; Co 1.20 0.72 -2.03; Co 2.44 0.01 -3.99; Co -1.24 -2.10 -3.99; Co -1.23 0.72 -2.04; Co 1.21 2.14 -3.99; Co -2.46 0.01 -3.99; Co -1.23 2.14 -3.99"}}], "run_times": ["rev-vdW-DF2 single points on a crystal at several volumes in VASP (2 atoms): 432 s on 16 vCPUs (AMD EPYC).", "RPBE single points on a crystal at several volumes in VASP (2 atoms): 76 s on 16 vCPUs (AMD EPYC).", "BEEF-vdW single points on a crystal at several volumes in VASP (2 atoms): 399 s on 16 vCPUs (AMD EPYC).", "r²SCAN+rVV10 single points on a crystal at several volumes in VASP (2 atoms): 214 s on 16 vCPUs (AMD EPYC).", "a search with the learned potential PET-MAD, 4 runs (54 atoms): 45 to 80 s each on 16 vCPUs (AMD EPYC, Intel Xeon).", "rev-vdW-DF2 relaxation of a slab in VASP, with the learned potential PET-MAD choosing the steps, 5 runs (54 atoms): 1,982 to 7,189 s each on 16 vCPUs (AMD EPYC, Intel Xeon).", "rev-vdW-DF2 single point on a slab in VASP, with Bader's charges by critic2, 4 runs (54 atoms): 1,948 to 3,439 s each on 16 vCPUs (AMD EPYC).", "RPBE, BEEF-vdW and r²SCAN+rVV10 single points on a slab in VASP, 4 runs (54 atoms): 6,927 to 14,725 s each on 16 vCPUs (AMD EPYC, Intel Xeon).", "rev-vdW-DF2 relaxation of a molecule, and its single points in four functionals, in VASP, 2 runs (2 to 4 atoms): 132 to 462 s each on 16 vCPUs (AMD EPYC)."]}